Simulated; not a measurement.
{"step": "CH3I* → CH3* + I*", "face": "Ni(111)", "about": "Part of a network of reactions for the thermal atomic layer deposition of Ni on itself. The slab was cut from the crystal at rev-vdW-DF2's lattice (a = 3.497 Å), and is 6.1 Å thick, with its lowest 50% of atoms held. It's a magnet in rev-vdW-DF2, with up to 0.7 μB on an atom, and the learned potentials that proposed its structures take no spin. In rev-vdW-DF2's tests of this slab with Cl, CO and an adatom, a finer k-mesh than the energies' moved an energy of adsorption by up to 0.01 eV (0.8%), a wider cell (where the site was the same) by 0.007 eV (0.4%), and more held layers by 0.01 eV (0.6%), where the percentages are of those energies' mean size. r²SCAN+rVV10 makes the clean slab a stronger magnet than rev-vdW-DF2 does (0.81 μB an atom against 0.65), and can stand apart on it: counted from CH₄ and H₂, it puts a C atom 0.48 eV higher, against at most 0.13 on the pure metals without spin.", "method": "Plane-wave PAW DFT in our DFT code. rev-vdW-DF2 made the structures and vibrations, from starts that learned potentials proposed, and r²SCAN+rVV10, optB88-vdW and RPBE are single points on those structures. optB88-vdW is close kin to rev-vdW-DF2, so their agreement shows little, and RPBE has no dispersion, so it binds large fragments too weakly. A star marks what is adsorbed. Each fragment is alone in its cell on a clean face, where a film that grows is crowded and rough. Energies are electronic, with no zero-point energy unless they say so. The slab is Ni64, with its lowest 32 atoms held, in a cell of 0.85 nm² by 22.5 Å, with a dipole correction. Its k-mesh is 2×2 shifted for structures and 3×3 shifted for energies, which are extrapolated from a Gaussian smearing of 0.2 eV. Each energy had a search for lower electronic states. rev-vdW-DF2's also tested for a magnet, and the other methods have spin only where it found one. Wavenumbers are with the slab held still, so by the reduced mass the stretch of a bond to one of its atoms is too low, by up to about half where that atom is much the lighter. Reactants and products are each at their lowest found, and apart, from runs that aren't among those timed here. Free molecules and solids were relaxed in rev-vdW-DF2 too, in cells and meshes of their own, and each method has one cutoff for them and the slab. Atoms count as bonded within 1.22 times the sum of their covalent radii plus 0.1 Å, and hollows of different stacking aren't told apart.", "search": "The learned potential PET-MAD began 18 scans and 40 guesses with the bonds half made, and refined the lowest, which it also tried at 24 other places. Another learned potential climbed from 32 copies of the lowest tops. DFT tried 3 of the lowest paths, and a lower one may exist. Moves between sites and conformers are taken to be faster than the step. One calculator jumped between all these structures, which is the likely cause of any warning on its trajectory's energy.", "known_errors": ["Against 15 barriers of small molecules on Ru, Rh, Ir and NiAl, derived from measurements (three are those of functionals that match molecular beams, one of them RPBE), the mean absolute error was 0.41 eV (46% of the mean size) in rev-vdW-DF2, 0.50 (55%) in r²SCAN+rVV10, 0.35 (39%) in optB88-vdW and 0.16 (18%) in RPBE. On average rev-vdW-DF2 put the 7 from the gas 0.56 eV (77%) too low, the 5 splittings on the surface 0.29 eV (31%) too low and the 3 recombinations 0.28 eV (22%) too high. In rev-vdW-DF2, 29 differences between them of over 0.2 eV (0.87 on average) were 58% off, and 86% had the right sign. So rev-vdW-DF2 missed our pass mark (0.2 eV and 25%, with differences under 50% off and 85% right in sign). RPBE met it. Trends between faces are barely tested. No measured case had a halogen, a precursor or a large ligand, or was on Mo or a silicide.", "A random 162 steps were searched again on PET-MAD alone, about three times as hard and from another seed. In rev-vdW-DF2 its top was over 0.1 eV lower (about 14% of a typical barrier) in 24, and that much higher in 11. Only 10 of the lower ones were converged saddles that lead to the products, and those were at most 0.5 eV lower.", "As a test of the program alone, VASP made r²SCAN+rVV10 single points on the same structures for 1099 steps of smaller fragments without spin. Its barriers differed from our DFT code's by a mean 0.004 eV (0.6% of their mean size), and by at most 0.03."], "outcome": "The top is a saddle that was converged on DFT's forces, with a negative curvature along its mode. DFT relaxations from its two sides gave the structures before and after it. Those could stop at 0.05 eV/Å, so either may be a shelf and no true minimum.", "top_above_the_reactants_eV": {"rev-vdW-DF2": 0.51, "r²SCAN+rVV10": 0.34, "optB88-vdW": 0.51, "RPBE": 0.66, "range": "0.32 eV, 63% of their mean size (0.17 eV without RPBE)"}, "top_above_the_free_molecule_eV": {"rev-vdW-DF2": -0.46, "r²SCAN+rVV10": -0.7, "optB88-vdW": -0.45, "RPBE": 0.5, "range": "1.20 eV, 227% of their mean size (0.25 eV without RPBE)", "signs": "differ, but only by RPBE's"}, "reaction_energy_eV": {"rev-vdW-DF2": -1.48, "r²SCAN+rVV10": -1.82, "optB88-vdW": -1.39, "RPBE": -1.15, "range": "0.67 eV, 46% of their mean size (0.43 eV without RPBE)", "signs": "agree"}, "rates": {"about": "By transition-state theory, at kT/h over the highest in free energy of the top and the two sides, with no tunnelling, diffusion or count of equivalent paths. Where two fragments meet, a constant is per site, and is to be multiplied by both coverages. The adsorbate's atoms vibrate harmonically on a rigid slab, with imaginary modes and those under 50 cm⁻¹ raised to that, which understates the entropy of what is loosely bound.", "°C": [200, 300, 400], "forward": {"rev-vdW-DF2_zero_point_change_to_the_top_eV": -0.09, "rev-vdW-DF2_prefactor_over_the_top_at_300_°C_per_s": "5.0e+12", "log10_rate_constant_per_s": {"rev-vdW-DF2": [8.1, 9.0, 9.6], "r²SCAN+rVV10": [9.9, 10.5, 10.9], "optB88-vdW": [8.1, 9.0, 9.6], "RPBE": [6.5, 7.7, 8.5], "range": [3.4, 2.8, 2.4], "range_without_RPBE": [1.8, 1.5, 1.3]}}, "backward": {"rev-vdW-DF2_zero_point_change_to_the_top_eV": -0.02, "rev-vdW-DF2_prefactor_over_the_top_at_300_°C_per_s": "1.1e+14", "log10_rate_constant_per_s": {"rev-vdW-DF2": [-7.1, -3.3, -0.7], "r²SCAN+rVV10": [-8.9, -4.8, -1.9], "optB88-vdW": [-6.1, -2.5, 0.0], "RPBE": [-5.2, -1.8, 0.7], "range": [3.7, 3.0, 2.6], "range_without_RPBE": [2.8, 2.3, 1.9]}}, "from_the_gas": {"about": "Of an ideal gas that is trapped at every collision, and then either leaves or takes this step, on 15 sites a nm².", "collisions_per_site_and_s_at_10_Pa": [6800.0, 6200.0, 5700.0], "log10_chance_per_collision": {"rev-vdW-DF2": [0.0, 0.0, 0.0], "r²SCAN+rVV10": [0.0, 0.0, 0.0], "optB88-vdW": [0.0, 0.0, 0.0], "RPBE": [-7.3, -6.3, -5.6], "range": [7.3, 6.3, 5.6], "range_without_RPBE": [0.0, 0.0, 0.0]}}}, "in_rev-vdW-DF2": {"apart": {"CH3I*": "I to 3 Ni", "CH3*": "C to 3 Ni", "I*": "I to 3 Ni"}, "along_the_path": {"before": {"eV_against_the_top_on_the_structures_mesh": -0.49, "parting_C1–I5_Å": 2.23, "bonded": "I to 3 Ni"}, "top": {"eV_against_the_top_on_the_structures_mesh": 0.0, "parting_C1–I5_Å": 2.69, "bonded": "I to 3 Ni"}, "after": {"eV_against_the_top_on_the_structures_mesh": -1.97, "parting_C1–I5_Å": 4.38, "bonded": "C to 3 Ni; I to 3 Ni"}}, "at_the_top": {"bonds_to_the_slab_Å": {"I5–Ni(s)": [2.5, 2.5, 2.63]}, "own_bonds_Å": {"C1–H2": 1.1, "C1–H3": 1.09, "C1–H4": 1.09}, "bader_charge_e": -0.05, "bader_charges_e": {"C1": -0.18, "H2": 0.04, "H3": 0.05, "H4": 0.05, "I5": 0.01}, "work_function_eV": {"clean": 5.33, "with_it": 4.53}, "d_band_centre_of_the_bonded_atoms_when_clean_eV": -1.46, "moment_of_the_cell_μB": {"clean": 41.45, "with_it": 40.39}, "largest_move_of_a_slab_atom_Å": 0.11, "wavenumbers_cm-1": "316i 45 56 70 100 116 129 422 580 916 1316 1347 2846 3061 3155", "structure_Å": "C1 0.00 0.00 2.75; H2 0.75 -0.40 2.04; H3 -0.56 -0.77 3.28; H4 0.35 0.85 3.33; I5 -2.25 1.31 2.08; Ni(s) -2.45 -0.07 0.01; Ni(s) -3.69 2.15 0.05; Ni(s) -1.15 2.18 0.01"}}, "notes": ["No barrier was sought between the gas and its adsorbed state."], "run_times": ["a search for a fragment's poses with the learned potential PET-MAD (69 atoms): 192 s on 16 vCPUs (Intel Xeon).", "a search for a step's saddles with the learned potential PET-MAD (69 atoms): 975 s on 16 vCPUs (Intel Xeon).", "rev-vdW-DF2 search for a saddle and its ends in our DFT code, with the learned potential PET-MAD choosing the steps, 2 runs (69 atoms): 962 to 1,511 s each on 16 vCPUs (AMD EPYC).", "rev-vdW-DF2 relaxation of a slab in our DFT code (64 atoms): 78 s on 16 vCPUs (AMD EPYC).", "rev-vdW-DF2 single point on a slab in our DFT code, with a search for lower electronic states, 3 runs (64 to 69 atoms): 135 to 168 s each on 16 vCPUs (AMD EPYC, Intel Xeon).", "r²SCAN+rVV10 single point on a slab in our DFT code, with a search for lower electronic states, 2 runs (64 to 69 atoms): 445 to 550 s each on 16 vCPUs (AMD EPYC, Intel Xeon).", "optB88-vdW single point on a slab in our DFT code, with a search for lower electronic states, 2 runs (64 to 69 atoms): 158 to 243 s each on 16 vCPUs (AMD EPYC).", "RPBE single point on a slab in our DFT code, with a search for lower electronic states, 2 runs (64 to 69 atoms): 143 to 316 s each on 16 vCPUs (Intel Xeon).", "searches for saddles and their ends with a learned potential, and not DFT (69 atoms): 6 s on one shared H100.", "rev-vdW-DF2 force constants of an adsorbate by finite differences in our DFT code (69 atoms): 1,507 s on 16 vCPUs (Intel Xeon)."]}